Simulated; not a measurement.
{"material": "ZrO2 with Er on 6.25% of the cation sites and compensating vacancies on 1.56% of the O sites, stress-free", "wanted": "its permittivity, stiffness and piezoelectric constants", "series": ["ZrO2 with 2 X on cation sites and 1 anion vacancy, in a cell of 32 formula units, stress-free: the element X changes", "Fluorite oxides with 2 Er on cation sites and 1 anion vacancy, in a cell of 32 formula units, stress-free: the host changes", "ZrO2 with 2n Er on cation sites and n anion vacancies, in a cell of 32 formula units, stress-free: the number n changes"], "method": "Plane-wave PAW DFT in our DFT code, at 0 K, in a neutral periodic cell of 32 formula units, Zr30Er2O63, with a smooth cutoff centred at 570 eV (510 in HSE06). Structures were searched with the learned potential PET-MAD, and relaxed on the forces of r²SCAN+rVV10. The cations are in one fixed quasi-random arrangement. Vacancies and guest anions are on the lowest sites that a search of each stress-free phase found. The search for the tetragonal phase leans against forms in which Hf and Zr lose their eighth bond, so such a form can lie lower. The cell's edges are relaxed and its angles held, but for the monoclinic one. The 4f shell of Er is held in the core. Values in r²SCAN, PBEsol, LDA and HSE06 are each relaxed again in that functional, on its own lattice. Gaps are between the last filled and the first empty level on four k-points that include Γ, after a search for lower electronic states. Optical permittivities and Born charges are by perturbation theory, on k-points that our DFT code refines. The ions' harmonic response, the stiffness and the Berry phases are by finite differences on the k-point (¼, ¼, ¼), and in HSE06 on those four points.", "definitions": "Permittivities are relative and at fixed strain, stiffnesses are at fixed field, and piezoelectric constants are the proper ones. All are those of one domain, with no part from moving walls, hopping defects or a change of phase. Axes 1, 2 and 3 are x, y and z, which lie along or near each cell's a, b and c. In the polar phase a is the long axis, and c points along the polarisation as counted from the fluorite structure. The tetragonal phase has a cell like the fluorite's, and its fourfold axis is that of its largest shift, which is usually a. d33f is along c, with the plane across it clamped. A mean is a third of the trace. The effective polar frequency is that at which one vibration with all the Born charges' strength would give the ions' part of the permittivity. The shifts are means along axis 3, for a field or a strain along it, and linearity is tested only there. Coordinations are Hoppe's effective ones.", "known_errors": ["Mean errors of r²SCAN+rVV10 against measurements at room temperature, with marks that were set beforehand: monoclinic and polar fluorites' static permittivity, 17% on 4 values (mark 25%); bulk yttria-stabilised zirconia's static permittivity, 21% on 4 values (mark 20%) and 44% on 1 change with doping, which misses; doped tetragonal and cubic films' static permittivity, 41% on 6 values (mark 25%), which misses; yttria-stabilised zirconia's optical permittivity, 9% on 1 value (mark 10%).", "For HfO2 and its alloys alone, the sizes were off by these amounts: static permittivity −31 to +145% (8 values).", "For ZrO2 and its alloys alone, the sizes were off by these amounts: static permittivity −11 to +27% (6 values); optical permittivity +9% (1 value).", "Laboratories differ by up to about half on these permittivities. Stiffnesses, piezoelectric constants, strained films and uncompensated vacancies weren't checked against measurements.", "Against denser k-meshes, in one or two doped cells, the semilocal permittivities, stiffnesses and e33 moved by 0.2% at most, and the shears' e by under 2%, but the one k-point splits tetragonal HfO2's two equal principal values by up to 6%.", "In 16 polar cells VASP, along our DFT code's patterns of shifts, differed on average by 2.9% in the ions' part of ε33, 3.7% in e33 and 0.6% in C33.", "In 3 doped hafnias, the standard deviation between two or three quasi-random arrangements was 0 to 2% in the monoclinic phase's mean static permittivity, 1 to 5% in the polar one's, 18 to 39% in the tetragonal one's and 7 to 43% in e33.", "In 5 doped zirconias, the standard deviation between two or three quasi-random arrangements was 0 to 1% in the monoclinic phase's mean static permittivity, 1 to 10% in the polar one's, 2 to 7% in the tetragonal one's and 3 to 32% in e33."], "phases": {"polar orthorhombic (Pca2₁)": {"mean_static_permittivity": {"r²SCAN+rVV10": 25.2, "r²SCAN": 25.9, "PBEsol": 26.4, "LDA": 24.9, "HSE06": 25.0}, "static_permittivity_11_22_33": {"r²SCAN+rVV10": [21.1, 26.3, 28.1], "r²SCAN": [21.6, 27.3, 28.9], "PBEsol": [22.3, 28.2, 28.8], "LDA": [21.0, 26.2, 27.5], "HSE06": [20.9, 26.2, 27.8]}, "mean_optical_permittivity": {"r²SCAN+rVV10": 4.98, "r²SCAN": 4.95, "PBEsol": 5.42, "LDA": 5.41, "HSE06": 4.61}, "e33_C_per_m2": {"r²SCAN+rVV10": -1.5, "r²SCAN": -1.29, "PBEsol": -1.38, "LDA": -1.61, "HSE06": -1.19}, "e31_C_per_m2": {"r²SCAN+rVV10": -1.24, "r²SCAN": -1.5, "PBEsol": -1.14, "LDA": -0.71, "HSE06": -1.58}, "e32_C_per_m2": {"r²SCAN+rVV10": -1.78, "r²SCAN": -1.74, "PBEsol": -1.65, "LDA": -1.61, "HSE06": -1.64}, "e15_C_per_m2": {"r²SCAN+rVV10": -0.17, "r²SCAN": -0.22, "PBEsol": -0.18, "LDA": -0.08, "HSE06": -0.24}, "e24_C_per_m2": {"r²SCAN+rVV10": 0.71, "r²SCAN": 0.71, "PBEsol": 0.76, "LDA": 0.78, "HSE06": 0.63}, "d33_pm_per_V": {"r²SCAN+rVV10": -2.5, "r²SCAN": -1.7, "PBEsol": -2.3, "LDA": -3.4, "HSE06": -1.3}, "d31_pm_per_V": {"r²SCAN+rVV10": -1.3, "r²SCAN": -2.6, "PBEsol": -1.1, "LDA": 0.8, "HSE06": -3.2}, "d32_pm_per_V": {"r²SCAN+rVV10": -3.4, "r²SCAN": -3.2, "PBEsol": -3.3, "LDA": -3.4, "HSE06": -2.7}, "d15_pm_per_V": {"r²SCAN+rVV10": -2.2, "r²SCAN": -3.1, "PBEsol": -2.4, "LDA": -1.0, "HSE06": -3.5}, "d24_pm_per_V": {"r²SCAN+rVV10": 8.7, "r²SCAN": 8.9, "PBEsol": 9.9, "LDA": 9.6, "HSE06": 7.6}, "d33f_pm_per_V": {"r²SCAN+rVV10": -4.06, "r²SCAN": -3.45, "PBEsol": -3.85, "LDA": -4.32, "HSE06": -3.08}, "C11_C22_C33_GPa": {"r²SCAN+rVV10": [360, 375, 370], "r²SCAN": [339, 374, 373], "PBEsol": [348, 363, 359], "LDA": [382, 382, 372], "HSE06": [336, 388, 388]}, "C23_C13_C12_GPa": {"r²SCAN+rVV10": [125, 113, 146], "r²SCAN": [125, 105, 135], "PBEsol": [125, 114, 144], "LDA": [133, 131, 164], "HSE06": [129, 102, 133]}, "C44_C55_C66_GPa": {"r²SCAN+rVV10": [82, 77, 112], "r²SCAN": [80, 72, 107], "PBEsol": [76, 73, 106], "LDA": [80, 80, 115], "HSE06": [83, 70, 107]}, "Hill_bulk_and_shear_moduli_GPa": {"r²SCAN+rVV10": [208, 100], "r²SCAN": [202, 97], "PBEsol": [204, 95], "LDA": [221, 100], "HSE06": [203, 99]}, "gap_eV": {"r²SCAN+rVV10": 3.72, "r²SCAN": 3.8, "PBEsol": 3.33, "LDA": 3.31, "HSE06": 4.91}, "lattice_constants_A": {"r²SCAN+rVV10": [5.279, 5.075, 5.109], "r²SCAN": [5.294, 5.086, 5.124], "PBEsol": [5.265, 5.064, 5.097], "LDA": [5.219, 5.03, 5.058], "HSE06": [5.278, 5.073, 5.11]}, "what_explains_them_in_r²SCAN+rVV10": {"volume_per_cation_site_A3": 34.22, "density_g_per_cm3": 6.185, "by_element": {"Er": {"coordination": 6.4, "bond_A": 2.251, "bader_charge_e": 2.2, "mean_born_charge_e": 3.94, "shift_against_O_pm_per_MV_per_cm": 1.24, "shift_against_O_pm_per_percent_of_strain": -1.71}, "Zr": {"coordination": 6.6, "bond_A": 2.144, "bader_charge_e": 2.69, "mean_born_charge_e": 5.34, "shift_against_O_pm_per_MV_per_cm": 0.97, "shift_against_O_pm_per_percent_of_strain": -1.11}, "O": {"coordination": 3.4, "bond_A": 2.147, "bader_charge_e": -1.35, "mean_born_charge_e": -2.67}}, "largest_shear_stress_that_the_held_shape_leaves_GPa": 0.5, "anions'_mean_polar_shift_A": 0.27, "vacancies'_and_guest_anions'_sites": [{"what": "anion vacancy", "bonded_sites": ["Er", "Zr", "Zr"], "nearest_dopant_A": 2.0}], "effective_polar_frequency_per_cm": 299, "ions'_part_of_the_permittivity_33": {"linear": 23.2, "between fields of ±1 MV/cm": 23.2}, "with_the_ions_clamped": {"e33_C_per_m2": 0.61, "C33_GPa": 417}, "ions'_part_of_e33_C_per_m2": {"linear": -2.11, "between strains of ±0.5%": -2.12}}}, "tetragonal (P4₂/nmc)": {"mean_static_permittivity": {"r²SCAN+rVV10": 40.9, "r²SCAN": 46.6, "PBEsol": 43.4, "LDA": 35.8, "HSE06": 43.5}, "static_permittivity's_principal_values": {"r²SCAN+rVV10": [20.7, 50.5, 51.4], "r²SCAN": [20.5, 57.8, 61.3], "PBEsol": [22.4, 53.1, 54.8], "LDA": [23.2, 40.7, 43.4], "HSE06": [20.8, 53.7, 56.0]}, "mean_optical_permittivity": {"r²SCAN+rVV10": 5.04, "r²SCAN": 5.01, "PBEsol": 5.51, "LDA": 5.52, "HSE06": 4.68}, "Hill_bulk_and_shear_moduli_GPa": {"r²SCAN+rVV10": [194, 78]}, "gap_eV": {"r²SCAN+rVV10": 4.51, "r²SCAN": 4.54, "PBEsol": 3.94, "LDA": 3.88, "HSE06": 5.68}, "lattice_constants_A": {"r²SCAN+rVV10": [5.18, 5.096, 5.101], "r²SCAN": [5.205, 5.107, 5.113], "PBEsol": [5.159, 5.083, 5.089], "LDA": [5.095, 5.044, 5.051], "HSE06": [5.181, 5.09, 5.096]}, "share_of_Hf_and_Zr_with_eight_bonds_of_those_that_vacancies_allow": {"r²SCAN+rVV10": 0.99, "r²SCAN": 0.99, "PBEsol": 0.99, "LDA": 0.99, "HSE06": 0.99}, "what_explains_them_in_r²SCAN+rVV10": {"volume_per_cation_site_A3": 33.66, "density_g_per_cm3": 6.288, "by_element": {"Er": {"coordination": 7.7, "bond_A": 2.308, "bader_charge_e": 2.23, "mean_born_charge_e": 3.99, "shift_against_O_pm_per_MV_per_cm": 1.55}, "Zr": {"coordination": 6.8, "bond_A": 2.159, "bader_charge_e": 2.7, "mean_born_charge_e": 5.43, "shift_against_O_pm_per_MV_per_cm": 1.81}, "O": {"coordination": 3.4, "bond_A": 2.166, "bader_charge_e": -1.35, "mean_born_charge_e": -2.71}}, "largest_shear_stress_that_the_held_shape_leaves_GPa": 0.4, "anions'_mean_tetragonal_shift_along_a_b_c_A": [0.22, 0.0, 0.05], "vacancies'_and_guest_anions'_sites": [{"what": "anion vacancy", "bonded_sites": ["Zr", "Zr", "Zr", "Zr"], "nearest_dopant_A": 4.0}], "effective_polar_frequency_per_cm": 227, "ions'_part_of_the_permittivity_33": {"linear": 45.6, "between fields of ±1 MV/cm": 45.8}}}, "monoclinic (P2₁/c)": {"mean_static_permittivity": {"r²SCAN+rVV10": 19.2, "r²SCAN": 19.7, "PBEsol": 20.1, "LDA": 19.0, "HSE06": 18.9}, "static_permittivity's_principal_values": {"r²SCAN+rVV10": [16.2, 19.9, 21.6], "r²SCAN": [16.7, 20.3, 22.0], "PBEsol": [17.0, 20.8, 22.6], "LDA": [16.0, 19.6, 21.4], "HSE06": [16.4, 19.4, 21.0]}, "mean_optical_permittivity": {"r²SCAN+rVV10": 4.79, "r²SCAN": 4.76, "PBEsol": 5.2, "LDA": 5.19, "HSE06": 4.43}, "Hill_bulk_and_shear_moduli_GPa": {"r²SCAN+rVV10": [181, 87]}, "gap_eV": {"r²SCAN+rVV10": 3.99, "r²SCAN": 4.05, "PBEsol": 3.57, "LDA": 3.52, "HSE06": 5.2}, "lattice_constants_A": {"r²SCAN+rVV10": [5.325, 5.166, 5.226], "r²SCAN": [5.352, 5.185, 5.227], "PBEsol": [5.318, 5.16, 5.213], "LDA": [5.266, 5.118, 5.181], "HSE06": [5.341, 5.18, 5.205]}, "what_explains_them_in_r²SCAN+rVV10": {"angles_deg": [90.0, 90.0, 99.2], "volume_per_cation_site_A3": 35.48, "density_g_per_cm3": 5.966, "by_element": {"Er": {"coordination": 6.8, "bond_A": 2.263, "bader_charge_e": 2.21, "mean_born_charge_e": 3.89, "shift_against_O_pm_per_MV_per_cm": 0.53}, "Zr": {"coordination": 6.6, "bond_A": 2.138, "bader_charge_e": 2.68, "mean_born_charge_e": 5.26, "shift_against_O_pm_per_MV_per_cm": 0.57}, "O": {"coordination": 3.4, "bond_A": 2.145, "bader_charge_e": -1.35, "mean_born_charge_e": -2.63}}, "largest_shear_stress_that_the_held_shape_leaves_GPa": 0.4, "vacancies'_and_guest_anions'_sites": [{"what": "anion vacancy", "bonded_sites": ["Zr", "Zr", "Zr"], "nearest_dopant_A": 3.6}], "effective_polar_frequency_per_cm": 346, "ions'_part_of_the_permittivity_33": {"linear": 15.1, "between fields of ±1 MV/cm": 15.1}}}}, "changes": {"from": "ZrO2, stress-free", "the polar phase's mean static permittivity": {"r²SCAN+rVV10": 0.2, "r²SCAN": 0.1, "PBEsol": 0.0, "LDA": 0.4, "HSE06": 0.2, "methods_agree_on_the_sign": "too close to tell"}, "the polar phase's e33, in C/m²": {"r²SCAN+rVV10": 0.16, "r²SCAN": 0.19, "PBEsol": 0.18, "LDA": 0.17, "HSE06": 0.22, "methods_agree_on_the_sign": "yes"}, "the polar phase's d33 with its plane clamped, in pm/V": {"r²SCAN+rVV10": 0.37, "r²SCAN": 0.45, "PBEsol": 0.44, "LDA": 0.44, "HSE06": 0.48, "methods_agree_on_the_sign": "yes"}, "the tetragonal phase's mean static permittivity": {"r²SCAN+rVV10": -7.8, "r²SCAN": -10.2, "PBEsol": -8.1, "LDA": -4.4, "HSE06": -8.8, "methods_agree_on_the_sign": "yes"}, "the monoclinic phase's mean static permittivity": {"r²SCAN+rVV10": -0.6, "r²SCAN": -0.4, "PBEsol": -0.5, "LDA": -0.5, "HSE06": -0.3, "methods_agree_on_the_sign": "yes"}}, "r²SCAN+rVV10_structure_of_the_polar_phase": {"cell_A": [[10.558, 0.0, 0.0], [0.0, 10.15, 0.0], [0.0, 0.0, 10.219]], "fractional_positions": {"Er": "0.9875 0.9948 0.9975; 0.7666 0.4844 0.7414", "Zr": "0.9850 0.9910 0.5019; 0.0165 0.7561 0.7504; 0.0177 0.7583 0.2499; 0.9841 0.4915 0.9997; 0.9858 0.4912 0.4973; 0.0153 0.2578 0.7508; 0.0164 0.2598 0.2497; 0.7649 0.9879 0.7474; 0.7676 0.9947 0.2542; 0.7412 0.7680 0.0174; 0.7362 0.7591 0.4983; 0.7657 0.4916 0.2506; 0.7354 0.2580 0.0015; 0.7349 0.2550 0.4974; 0.4848 0.9922 0.9970; 0.4839 0.9944 0.4967; 0.4977 0.7630 0.7408; 0.5136 0.7584 0.2486; 0.4865 0.4903 0.0037; 0.4876 0.4882 0.5039; 0.5154 0.2561 0.7514; 0.5150 0.2587 0.2498; 0.2598 0.9933 0.7501; 0.2653 0.9922 0.2480; 0.2351 0.7571 0.9999; 0.2331 0.7580 0.4983; 0.2671 0.4888 0.7511; 0.2671 0.4917 0.2524; 0.2333 0.2612 0.0040; 0.2343 0.2575 0.4999", "O": "0.8574 0.8498 0.8731; 0.8839 0.8524 0.6251; 0.8673 0.8568 0.3771; 0.8799 0.8532 0.1324; 0.9281 0.5966 0.8254; 0.8239 0.5927 0.5574; 0.9358 0.5889 0.3144; 0.8133 0.5898 0.0652; 0.8718 0.3462 0.8771; 0.8861 0.3525 0.6209; 0.8649 0.3567 0.3738; 0.8846 0.3605 0.1262; 0.9301 0.0871 0.8030; 0.8125 0.0841 0.5648; 0.9338 0.0924 0.3230; 0.8126 0.0959 0.0793; 0.6145 0.8603 0.8737; 0.6294 0.8899 0.6242; 0.6141 0.8915 0.3748; 0.6335 0.9001 0.1263; 0.5846 0.6444 0.5974; 0.6833 0.6609 0.3204; 0.5728 0.6580 0.0710; 0.6145 0.3915 0.8759; 0.6297 0.3807 0.6191; 0.6163 0.3949 0.3732; 0.6346 0.3925 0.1257; 0.6783 0.1487 0.8275; 0.5668 0.1536 0.5731; 0.6799 0.1590 0.3221; 0.5627 0.1604 0.0700; 0.3609 0.8579 0.8714; 0.3799 0.8595 0.6191; 0.3640 0.8563 0.3709; 0.3881 0.8571 0.1206; 0.4452 0.5925 0.8271; 0.3278 0.5981 0.5792; 0.4351 0.5936 0.3283; 0.3215 0.5932 0.0760; 0.3667 0.3567 0.8755; 0.3847 0.3560 0.6258; 0.3675 0.3576 0.3771; 0.3834 0.3566 0.1269; 0.4333 0.0858 0.8175; 0.3159 0.0919 0.5709; 0.4330 0.0915 0.3203; 0.3181 0.0895 0.0680; 0.1187 0.8861 0.8688; 0.1336 0.8933 0.6218; 0.1153 0.8938 0.3744; 0.1402 0.8882 0.1271; 0.1860 0.6538 0.8218; 0.0717 0.6561 0.5722; 0.1833 0.6573 0.3237; 0.0662 0.6606 0.0691; 0.1175 0.3945 0.8755; 0.1367 0.3939 0.6256; 0.1174 0.3931 0.3748; 0.1358 0.4015 0.1262; 0.1802 0.1573 0.8260; 0.0675 0.1595 0.5696; 0.1849 0.1595 0.3209; 0.0716 0.1705 0.0766"}}, "run_times": ["one phase's search with PET-MAD, and its r²SCAN+rVV10 relaxations in our DFT code, 6 runs (95 atoms): 466 to 1,562 s each on 8 vCPUs (AMD EPYC).", "r²SCAN+rVV10 relaxations and responses to fields and strains, for 3 phases, in our DFT code (95 atoms): 3,825 s on 16 vCPUs (AMD EPYC).", "the phases relaxed again in r²SCAN, in our DFT code, with steps from PET-MAD (95 atoms): 155 s on 8 vCPUs (AMD EPYC).", "r²SCAN relaxations and responses to fields and strains, for 3 phases, in our DFT code (95 atoms): 1,658 s on 16 vCPUs (AMD EPYC).", "the phases relaxed again in PBEsol, in our DFT code, with steps from PET-MAD (95 atoms): 136 s on 8 vCPUs (AMD EPYC).", "PBEsol relaxations and responses to fields and strains, for 3 phases, in our DFT code (95 atoms): 1,166 s on 16 vCPUs (AMD EPYC).", "the phases relaxed again in LDA, in our DFT code, with steps from PET-MAD (95 atoms): 174 s on 8 vCPUs (AMD EPYC).", "LDA relaxations and responses to fields and strains, for 3 phases, in our DFT code (95 atoms): 1,294 s on 16 vCPUs (AMD EPYC).", "HSE06 relaxations and responses to fields and strains, for 3 phases, in our DFT code (95 atoms): 345 s on one H200."]}